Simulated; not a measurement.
{"series": "Responses to fields and strains: Fluorite oxides with 2 Si on cation sites, in a cell of 32 formula units, as a (111) film at -2% strain", "what_changes": "the host", "about": "These values are gathered from the members' own records, and the series may have further members that aren't given here. A pair of members is compared in the methods that have both. The methods disagree on it if two put it in opposite orders, each by more than any stated margin, and it's otherwise too close to tell if one is within that margin. Signs are counted likewise. A percentage is null where the mean size is within the margin. Agreement between methods doesn't show that they're right.", "quantities": [{"quantity": "the polar phase's static permittivity normal to the film", "methods_and_checks": ["DFT, for one domain at 0 K, from structures that the learned potential PET-MAD proposed. Each functional has its own relaxations. Against measurements, the static permittivity of stress-free cells in r²SCAN+rVV10 had errors of −31 to +145% (8 values) in HfO2 and its alloys and −11 to +27% (6 values) in ZrO2 and its alloys."], "members": [{"member": "Hf0.5Zr0.5O2", "note": "Its own record lists a doubt. The polar phase's ions don't respond linearly to fields of ±1 MV/cm in r²SCAN+rVV10, so its linear values may hold only for much smaller ones.", "r²SCAN+rVV10": 29.1, "r²SCAN": 33.3, "PBEsol": 30.5, "LDA": 30.8}, {"member": "HfO2", "r²SCAN+rVV10": 24.6, "r²SCAN": 25.2, "PBEsol": 26.3, "LDA": 24.9}, {"member": "ZrO2", "note": "In every method the polar cell lies 26 to 30% of the way from the pure phase to the tetragonal phase, so its piezoelectric constants can be far from an undistorted one's. The polar phase's ions don't respond linearly to fields of ±1 MV/cm in r²SCAN+rVV10, so its linear values may hold only for much smaller ones.", "r²SCAN+rVV10": 33.6, "r²SCAN": 33.6}], "agreement": {"margin": 0.3, "all methods": {"on_each_member's_sign": {"agree": 3, "disagree": 0}, "on_each_pair's_order": {"agree": 2, "disagree": 0, "too_close_to_tell": 1}}, "r²SCAN against r²SCAN+rVV10": {"on_each_member's_sign": {"agree": 3, "disagree": 0}, "on_each_pair's_order": {"agree": 2, "disagree": 0, "too_close_to_tell": 1}, "mean_difference": 1.6, "mean_absolute_difference_as_percent_of_the_mean_size": 5.5, "mean_absolute_difference_in_changes_between_members_as_percent_of_their_mean_size": 46.7}, "PBEsol against r²SCAN+rVV10": {"on_each_member's_sign": {"agree": 2, "disagree": 0}, "on_each_pair's_order": {"agree": 1, "disagree": 0}, "mean_difference": 1.55, "mean_absolute_difference_as_percent_of_the_mean_size": 5.8, "mean_absolute_difference_in_changes_between_members_as_percent_of_their_mean_size": 6.7}, "LDA against r²SCAN+rVV10": {"on_each_member's_sign": {"agree": 2, "disagree": 0}, "on_each_pair's_order": {"agree": 1, "disagree": 0}, "mean_difference": 1.0, "mean_absolute_difference_as_percent_of_the_mean_size": 3.7, "mean_absolute_difference_in_changes_between_members_as_percent_of_their_mean_size": 31.1}}}, {"quantity": "the polar phase's e33, in C/m²", "methods_and_checks": ["DFT, for one domain at 0 K, from structures that the learned potential PET-MAD proposed. Each functional has its own relaxations. Signs are for an axis along the polarisation, as counted from the fluorite structure. This quantity wasn't checked against measurements in HfO2 or ZrO2."], "members": [{"member": "Hf0.5Zr0.5O2", "note": "Its own record lists a doubt. The polar phase's ions don't respond linearly to fields of ±1 MV/cm in r²SCAN+rVV10, so its linear values may hold only for much smaller ones.", "r²SCAN+rVV10": -2.41, "r²SCAN": -2.22, "PBEsol": -2.28, "LDA": -2.61}, {"member": "HfO2", "r²SCAN+rVV10": -2.17, "r²SCAN": -2.07, "PBEsol": -2.13, "LDA": -2.22}, {"member": "ZrO2", "note": "In every method the polar cell lies 26 to 30% of the way from the pure phase to the tetragonal phase, so its piezoelectric constants can be far from an undistorted one's. The polar phase's ions don't respond linearly to fields of ±1 MV/cm in r²SCAN+rVV10, so its linear values may hold only for much smaller ones.", "r²SCAN+rVV10": -2.5, "r²SCAN": -1.96}], "agreement": {"margin": 0.015, "all methods": {"on_each_member's_sign": {"agree": 3, "disagree": 0}, "on_each_pair's_order": {"agree": 1, "disagree": 2}}, "r²SCAN against r²SCAN+rVV10": {"on_each_member's_sign": {"agree": 3, "disagree": 0}, "on_each_pair's_order": {"agree": 1, "disagree": 2}, "mean_difference": 0.277, "mean_absolute_difference_as_percent_of_the_mean_size": 11.7, "mean_absolute_difference_in_changes_between_members_as_percent_of_their_mean_size": 133.3}, "PBEsol against r²SCAN+rVV10": {"on_each_member's_sign": {"agree": 2, "disagree": 0}, "on_each_pair's_order": {"agree": 1, "disagree": 0}, "mean_difference": 0.085, "mean_absolute_difference_as_percent_of_the_mean_size": 3.7, "mean_absolute_difference_in_changes_between_members_as_percent_of_their_mean_size": 37.5}, "LDA against r²SCAN+rVV10": {"on_each_member's_sign": {"agree": 2, "disagree": 0}, "on_each_pair's_order": {"agree": 1, "disagree": 0}, "mean_difference": -0.125, "mean_absolute_difference_as_percent_of_the_mean_size": 5.5, "mean_absolute_difference_in_changes_between_members_as_percent_of_their_mean_size": 62.5}}}, {"quantity": "the polar phase's d33 with its plane clamped, in pm/V", "methods_and_checks": ["DFT, for one domain at 0 K, from structures that the learned potential PET-MAD proposed. Each functional has its own relaxations. Signs are for an axis along the polarisation, as counted from the fluorite structure. This quantity wasn't checked against measurements in HfO2 or ZrO2."], "members": [{"member": "Hf0.5Zr0.5O2", "note": "Its own record lists a doubt. The polar phase's ions don't respond linearly to fields of ±1 MV/cm in r²SCAN+rVV10, so its linear values may hold only for much smaller ones.", "r²SCAN+rVV10": -11.97, "r²SCAN": -20.38, "PBEsol": -11.58, "LDA": -8.46}, {"member": "HfO2", "r²SCAN+rVV10": -8.47, "r²SCAN": -11.09, "PBEsol": -9.3, "LDA": -4.83}, {"member": "ZrO2", "note": "In every method the polar cell lies 26 to 30% of the way from the pure phase to the tetragonal phase, so its piezoelectric constants can be far from an undistorted one's. The polar phase's ions don't respond linearly to fields of ±1 MV/cm in r²SCAN+rVV10, so its linear values may hold only for much smaller ones.", "r²SCAN+rVV10": -12.99, "r²SCAN": -14.07}], "agreement": {"margin": 0.05, "all methods": {"on_each_member's_sign": {"agree": 3, "disagree": 0}, "on_each_pair's_order": {"agree": 2, "disagree": 1}}, "r²SCAN against r²SCAN+rVV10": {"on_each_member's_sign": {"agree": 3, "disagree": 0}, "on_each_pair's_order": {"agree": 2, "disagree": 1}, "mean_difference": -4.04, "mean_absolute_difference_as_percent_of_the_mean_size": 36.2, "mean_absolute_difference_in_changes_between_members_as_percent_of_their_mean_size": 162.2}, "PBEsol against r²SCAN+rVV10": {"on_each_member's_sign": {"agree": 2, "disagree": 0}, "on_each_pair's_order": {"agree": 1, "disagree": 0}, "mean_difference": -0.22, "mean_absolute_difference_as_percent_of_the_mean_size": 6.0, "mean_absolute_difference_in_changes_between_members_as_percent_of_their_mean_size": 34.9}, "LDA against r²SCAN+rVV10": {"on_each_member's_sign": {"agree": 2, "disagree": 0}, "on_each_pair's_order": {"agree": 1, "disagree": 0}, "mean_difference": 3.58, "mean_absolute_difference_as_percent_of_the_mean_size": 35.0, "mean_absolute_difference_in_changes_between_members_as_percent_of_their_mean_size": 3.7}}}, {"quantity": "the tetragonal phase's static permittivity normal to the film, with its fourfold axis at about 55° to the film's normal", "methods_and_checks": ["DFT, for one domain at 0 K, from structures that the learned potential PET-MAD proposed. Each functional has its own relaxations. Against measurements, the static permittivity of stress-free cells in r²SCAN+rVV10 had errors of −31 to +145% (8 values) in HfO2 and its alloys and −11 to +27% (6 values) in ZrO2 and its alloys."], "members": [{"member": "Hf0.5Zr0.5O2", "note": "In every method the tetragonal cell has distorted with the cell's own period, and only 27 to 53% of the Hf and Zr that could have eight bonds keep them. That can halve its permittivity.", "r²SCAN+rVV10": 27.7, "r²SCAN": 24.9, "PBEsol": 27.5, "LDA": 32.6}, {"member": "HfO2", "note": "In every method the tetragonal cell has distorted with the cell's own period, and only 13 to 47% of the Hf and Zr that could have eight bonds keep them. That can halve its permittivity.", "r²SCAN+rVV10": 22.4, "r²SCAN": 21.0, "PBEsol": 22.5, "LDA": 25.5}, {"member": "ZrO2", "note": "In r²SCAN the tetragonal cell has distorted with the cell's own period, and only 73% of the Hf and Zr that could have eight bonds keep them. That can halve its permittivity.", "r²SCAN+rVV10": 112.3, "PBEsol": 362.2, "LDA": 50.5}], "agreement": {"margin": 0.5, "all methods": {"on_each_member's_sign": {"agree": 3, "disagree": 0}, "on_each_pair's_order": {"agree": 3, "disagree": 0}}, "PBEsol against r²SCAN+rVV10": {"on_each_member's_sign": {"agree": 3, "disagree": 0}, "on_each_pair's_order": {"agree": 3, "disagree": 0}, "mean_difference": 83.3, "mean_absolute_difference_as_percent_of_the_mean_size": 154.1, "mean_absolute_difference_in_changes_between_members_as_percent_of_their_mean_size": 278.2}, "LDA against r²SCAN+rVV10": {"on_each_member's_sign": {"agree": 3, "disagree": 0}, "on_each_pair's_order": {"agree": 3, "disagree": 0}, "mean_difference": -17.9, "mean_absolute_difference_as_percent_of_the_mean_size": 43.0, "mean_absolute_difference_in_changes_between_members_as_percent_of_their_mean_size": 74.2}, "r²SCAN against r²SCAN+rVV10": {"on_each_member's_sign": {"agree": 2, "disagree": 0}, "on_each_pair's_order": {"agree": 1, "disagree": 0}, "mean_difference": -2.1, "mean_absolute_difference_as_percent_of_the_mean_size": 8.4, "mean_absolute_difference_in_changes_between_members_as_percent_of_their_mean_size": 26.4}}}, {"quantity": "the monoclinic phase's static permittivity normal to the film, with its long axis (when stress-free) at about 55° to the film's normal, its twofold axis at about 55° to the film's normal and the normal within its acute angle", "methods_and_checks": ["DFT, for one domain at 0 K, from structures that the learned potential PET-MAD proposed. Each functional has its own relaxations. Against measurements, the static permittivity of stress-free cells in r²SCAN+rVV10 had errors of −31 to +145% (8 values) in HfO2 and its alloys and −11 to +27% (6 values) in ZrO2 and its alloys."], "members": [{"member": "Hf0.5Zr0.5O2", "note": "In every method the monoclinic cell lies 34 to 39% of the way from the pure phase to the tetragonal phase, so its permittivity can be far from an undistorted one's.", "r²SCAN+rVV10": 20.1, "r²SCAN": 20.3, "PBEsol": 20.7, "LDA": 20.1}, {"member": "HfO2", "note": "In every method the monoclinic cell lies 31 to 34% of the way from the pure phase to the tetragonal phase, so its permittivity can be far from an undistorted one's.", "r²SCAN+rVV10": 18.9, "r²SCAN": 19.3, "PBEsol": 19.8, "LDA": 18.8}, {"member": "ZrO2", "note": "In every method the monoclinic cell lies 36 to 42% of the way from the pure phase to the tetragonal phase, so its permittivity can be far from an undistorted one's.", "r²SCAN+rVV10": 20.1, "r²SCAN": 20.2, "PBEsol": 20.8}], "agreement": {"margin": 0.2, "all methods": {"on_each_member's_sign": {"agree": 3, "disagree": 0}, "on_each_pair's_order": {"agree": 2, "disagree": 0, "too_close_to_tell": 1}}, "r²SCAN against r²SCAN+rVV10": {"on_each_member's_sign": {"agree": 3, "disagree": 0}, "on_each_pair's_order": {"agree": 2, "disagree": 0, "too_close_to_tell": 1}, "mean_difference": 0.233, "mean_absolute_difference_as_percent_of_the_mean_size": 1.2, "mean_absolute_difference_in_changes_between_members_as_percent_of_their_mean_size": 25.0}, "PBEsol against r²SCAN+rVV10": {"on_each_member's_sign": {"agree": 3, "disagree": 0}, "on_each_pair's_order": {"agree": 2, "disagree": 0, "too_close_to_tell": 1}, "mean_difference": 0.733, "mean_absolute_difference_as_percent_of_the_mean_size": 3.7, "mean_absolute_difference_in_changes_between_members_as_percent_of_their_mean_size": 25.0}, "LDA against r²SCAN+rVV10": {"on_each_member's_sign": {"agree": 2, "disagree": 0}, "on_each_pair's_order": {"agree": 1, "disagree": 0}, "mean_difference": -0.05, "mean_absolute_difference_as_percent_of_the_mean_size": 0.3, "mean_absolute_difference_in_changes_between_members_as_percent_of_their_mean_size": 8.3}}}]}